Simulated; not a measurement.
{"title": "Diffusion of Ir through orthorhombic MoN, by Mo vacancies", "series": ["Guests in orthorhombic MoN, on the Mo site", "Ir in conducting nitrides, on a metal's site"], "method": "Plane-wave PAW DFT in our DFT code, in a neutral periodic cell of the ideal crystal, of fixed size, at 0 K, with no zero-point energy or spin–orbit coupling. The learned potential PET-OMat-S 1.0 proposed starting structures, and gives none of the values. r²SCAN relaxed them with quicker settings: a 2×2×2 k-mesh, a smearing of 0.2 eV, coarser grids, larger cores for a host's late metals, and plane waves that fade out around 390 eV. r²SCAN's energies are single points at those structures, on a 7×7×6 mesh (interpolated from a coarser one) with that cutoff at 570 eV and a search for lower electronic and magnetic states, and are extrapolated from a smearing of 0.1 eV to none. PBEsol, RPBE and optB86b-vdW gave single points on the coarse mesh, with spin only where r²SCAN has moments and with those structures stretched to each one's own lattice, and take r²SCAN's correction for the mesh.", "search": "The potential found 21 forms and tried 88 paths between them. r²SCAN then made 18 relaxations, screened the saddles that could matter by single points, and made 17 climbing-image elastic bands, from bent starts. No saddle's vibrations were calculated. The search allows one vacancy, within 4.8 Å of the guest, and at most one host atom on a wrong site, so it leaves out clusters of vacancies. This is diffusion through the perfect lattice, while in a real film grain boundaries are often much faster.", "definitions": "The migration barrier is the highest saddle of the lowest path found on which the guest can travel without end, over the defect's lowest form. The pair has to travel as a whole, so the vacancy must also get round the guest, or leave it and come back. A binding energy is positive where the two attract. The activation energies are the highest saddle over the lone guest on its site, with and without the cost of making the vacancy, and hold at low temperature while few guests are paired. But where a vacancy costs less than the binding energy, most guests on these sites are paired in equilibrium, so the one with equilibrium vacancies counts from the pair, and equals the migration barrier. Clusters aren't allowed for. A guest that prefers another sort of site has to pay that difference too. A removed host atom goes to a reservoir at either of two limits. Each is where the host meets that pure element (body-centred cubic Mo; N₂ gas) or, if that comes first, where the other element's vacancies cost nothing. Each method has its own limits, which are named as in r²SCAN. These are outer bounds, which ignore antisites, the host's other compounds and any that the guest would form. A relaxation volume is by how much the defect would swell the crystal at a fixed shape (which the bulk modulus also assumes), and directions are on the conventional cell's three axes.", "known_errors": "Against measurements, the main method's activation energies with equilibrium vacancies, taken at a pure element's chemical potential or midway between the two and not at these records' narrower limits, were 51% off on average (2.25 eV, and at worst 101% too high, for Mo in MoSi₂) for 10 cases in TiC, ZrC, NbC, NiAl, MoSi₂, TiSi₂, CoSi₂ and TiN, and 9 were too high. That misses our mark for the values. The other functionals erred alike. The cell's size and the search's limits explain a part. The rest, which wasn't tested, is probably that real samples are off stoichiometry, and diffuse by clusters of defects or along boundaries. So diffusion in a real film may be many decades faster. The barrier wasn't checked apart from the other terms. In tests, a final mesh 1.6 times as dense moved 9 barriers by 0.01 eV on average (0.4% of their size, and 0.03 eV at most), and 21 vacancies' formation energies by 0.03 eV on average (1.4% of their size, and 0.13 eV at most). Cells of twice the size moved 14 barriers by 0.09 eV on average (3.0% of their size, and 0.39 eV at most), and 12 vacancies' formation energies by 0.07 eV on average (2.3% of their size, and 0.29 eV at most). VASP in our DFT code's place moved 7 barriers by 0.01 eV on average (0.3% of their size, and 0.02 eV at most), and 4 vacancies' formation energies by 0.01 eV on average (0.3% of their size, and 0.02 eV at most). The search can miss a lower path or form. Of 53 routes that a test searched again, twice as hard and with other potentials, 4 ended with a saddle or a resting form over 0.1 eV lower, and 2 with one that much higher, by up to 23% of the barrier. Binding energies are less sure in proportion. The denser mesh moved 7 of them by 0.03 eV on average (9% of their size, and 0.06 eV at most), and the larger cells moved 10 by 0.04 eV (10%, and 0.14 eV at most).", "doubts": ["Some of these results are doubtful; see the notes after them."], "host": {"name": "orthorhombic MoN", "structure": "MnP type, a distortion of the NiAs stacking, as a model of the hexagonal δ phase, which is unstable at 0 K in r²SCAN", "space_group": "Pnma (62)", "r²SCAN lattice constants, Å": [5.619, 2.854, 5.016], "r²SCAN bulk modulus, GPa": 355, "supercell": "96 sites, at least 10.24 Å from their images", "formation energy, eV per atom": {"r²SCAN": -0.51, "PBEsol": -0.6, "RPBE": -0.22, "optB86b-vdW": -0.59}, "r²SCAN mean Bader charges, e": {"Mo": 1.48, "N": -1.48}, "r²SCAN chemical potentials, in eV from the pure elements'": {"Mo-rich": {"Mo": 0.0, "N": -1.03}, "N-rich": {"Mo": -1.03, "N": 0.0}}}, "values": {"migration barrier, eV": {"r²SCAN": 2.75, "PBEsol": 3.23, "RPBE": 2.77, "optB86b-vdW": 3.07}, "vacancy's formation energy, eV": {"against pure Mo": {"r²SCAN": 1.04, "PBEsol": 1.07, "RPBE": 0.53, "optB86b-vdW": 1.08}, "Mo-rich": {"r²SCAN": 1.04, "PBEsol": 1.07, "RPBE": 0.53, "optB86b-vdW": 1.08}, "N-rich": {"r²SCAN": 0.01, "PBEsol": 0.0, "RPBE": 0.09, "optB86b-vdW": 0.0}}, "activation energy with equilibrium vacancies, eV": {"Mo-rich": {"r²SCAN": 3.16, "PBEsol": 3.73, "RPBE": 2.77, "optB86b-vdW": 3.56}, "N-rich": {"r²SCAN": 2.75, "PBEsol": 3.23, "RPBE": 2.77, "optB86b-vdW": 3.07}}, "binding energy of the lowest pair, eV": {"r²SCAN": 0.63, "PBEsol": 0.57, "RPBE": 0.6, "optB86b-vdW": 0.58}, "activation energy at a fixed concentration of vacancies, eV": {"r²SCAN": 2.12, "PBEsol": 2.66, "RPBE": 2.17, "optB86b-vdW": 2.48}, "r²SCAN binding energy of a pair 4.04 Å apart, partly with the quicker settings, eV": 0.07, "the path's highest hop that moves the guest": {"in which": "the guest moves 2.71 Å", "its top over the lowest pair, eV": {"r²SCAN": 2.01, "PBEsol": 2.09, "RPBE": 1.74, "optB86b-vdW": 1.95}}, "directions": "That barrier is for travel along [0 1 0] or any equivalent. A vacancy that goes further than 4.8 Å from the guest wasn't tried, and might open more directions at that barrier.", "migration barrier in all three dimensions (an upper bound), eV": {"r²SCAN": 2.96, "PBEsol": 3.28, "RPBE": 2.86, "optB86b-vdW": 3.12}, "agreement": "r²SCAN, PBEsol, RPBE and optB86b-vdW put the migration barrier from 2.75 to 3.23 eV, a spread of 17% of r²SCAN's value."}, "rates": {"about": "Each is log₁₀ of a rate in s⁻¹, as ν exp(−E/kT) with that functional's energy. ν is 4.3 THz, the frequency in a sine-shaped well of the limiting hop's r²SCAN height, length and mass. That leaves out the entropy and the number of equivalent hops, which can add two or more decades, and an error of 0.1 eV is 0.75 decades at 400 °C.", "one pair's passages over the highest saddle": {"100 °C": {"r²SCAN": -24.5, "PBEsol": -31.0, "RPBE": -24.8, "optB86b-vdW": -28.8}, "400 °C": {"r²SCAN": -7.9, "PBEsol": -11.6, "RPBE": -8.1, "optB86b-vdW": -10.3}, "800 °C": {"r²SCAN": -0.3, "PBEsol": -2.5, "RPBE": -0.4, "optB86b-vdW": -1.8}}}, "the lowest form, in r²SCAN": {"form": "The guest is on a site of Mo, 0.27 Å from its centre. Empty site: Mo (2.6 Å from the guest).", "guest's nearest atoms' distances, Å": {"N": [2.05, 2.05, 2.05, 2.43, 2.47, 2.48]}, "guest's Bader charge, e": 0.75, "guest's Bader volume, Å³": 13.9, "guest's moment, μB": 0.0, "relaxation volume, Å³": -4.6, "atoms around the guest (x y z from it, Å)": "N 1.11 -1.43 -0.95; N 1.15 0.00 1.70; N 1.10 1.44 -0.95; N -1.64 0.00 -1.80; N -1.82 1.47 0.79; N -1.84 -1.48 0.79; Mo -0.27 -1.50 2.25; Mo -0.26 1.51 2.25; Mo -0.27 -2.87 0.02; Mo -0.27 2.88 0.02; Mo -0.23 -1.40 -2.71; Mo -0.24 1.41 -2.71; Mo -3.09 0.00 -0.25; N 1.26 -2.86 1.52; N 1.26 2.86 1.52"}, "the highest saddle, in r²SCAN": {"on a hop in which": "an atom of Mo moves 2.64 Å", "that atom's nearest atoms' distances, Å": {"N": [1.95, 2.05, 2.12, 2.39], "Mo": [2.48]}, "guest's nearest atoms' distances, Å": {"N": [2.1, 2.11, 2.21, 2.22, 2.24, 2.52], "Mo": [2.66, 2.73]}, "guest's Bader charge, e": 0.7, "guest's Bader volume, Å³": 13.7, "guest's moment, μB": 0.02, "relaxation volume, Å³": -0.2, "atoms around the guest (x y z from it, Å)": "N 1.40 -0.03 1.57; N 1.21 -1.44 -0.96; N -1.35 0.01 -1.75; N -1.53 1.41 0.78; N 1.32 1.54 -0.95; N -1.98 -1.38 0.72; Mo -0.38 -2.18 1.47; Mo -0.06 1.49 2.28; Mo 2.73 -0.05 -0.22; Mo -2.91 0.13 -0.23; Mo -0.08 2.93 0.04; Mo -0.06 1.49 -2.71; Mo -0.07 -1.51 -2.72"}, "path": {"about": "Energies here are r²SCAN's with the quicker settings, over form A, which is the lowest with the final ones. These hops can be repeated without end, and each round advances the guest by 1.43 Å along [0 1 0] on average.", "forms": {"A": {"energy, eV": 0.0, "form": "The guest is on a site of Mo, 0.27 Å from its centre. Empty site: Mo (2.6 Å from the guest)."}, "B": {"energy, eV": 0.22, "form": "The guest is on a site of Mo, 0.05 Å from its centre. Empty site: Mo (2.6 Å from the guest)."}, "C": {"energy, eV": 0.4, "form": "The guest is on a site of Mo, 0.08 Å from its centre. Empty site: Mo (2.8 Å from the guest)."}}, "hops": [{"from": "B", "to": "B", "in which": "the guest moves 2.62 Å", "top, eV": 1.52}, {"from": "B", "to": "C", "in which": "an atom of Mo moves 2.64 Å", "top, eV": 2.76}, {"from": "C", "to": "C", "in which": "the guest moves 2.71 Å", "top, eV": 1.97}, {"from": "C", "to": "B", "in which": "an atom of Mo moves 2.64 Å", "top, eV": 2.76}]}, "notes_on_the_results": {"doubts": ["With the quicker settings the perfect supercell distorts by itself, and gains 0.07 eV. Its defects may distort it differently, so their energies are uncertain by about that much."]}, "run_times": ["r²SCAN relaxation of the perfect supercell, in our DFT code (96 atoms): 48 s on 16 vCPUs (AMD EPYC).", "r²SCAN single points at the full cutoff, on the fine mesh with a search for lower electronic states, and on the coarse mesh, in our DFT code, 2 runs (95 to 96 atoms): 927 to 1,154 s each on 16 vCPUs (Intel Xeon).", "single points in PBEsol, RPBE, optB86b-vdW, in our DFT code, 2 runs (95 to 96 atoms): 85 to 281 s each on 8 vCPUs (AMD EPYC, Intel Xeon).", "relaxations of a reference crystal or molecule in each functional, in our DFT code, 8 runs (1 to 8 atoms): 7 to 289 s each on 8 vCPUs (AMD EPYC, Intel Xeon).", "a search for forms and paths with the learned potential PET-OMat-S 1.0, which only proposes structures (95 atoms): 540 s on 8 vCPUs (Intel Xeon).", "a stretch of the search for the lowest path, which is many r²SCAN relaxations and elastic bands, in our DFT code (95 atoms): 806 s on one H100.", "r²SCAN single points at the full cutoff, on the fine mesh with a search for lower electronic states, and on the coarse mesh, in our DFT code, 10 runs (95 to 96 atoms): 21 to 35 s each on one H100.", "single points in PBEsol, RPBE, optB86b-vdW, in our DFT code, 2 runs (95 to 96 atoms): 13 to 154 s each on one H100.", "a search for single sites' forms with the learned potential PET-OMat-S 1.0, which only proposes structures, 2 runs (95 to 96 atoms): 60 to 493 s each on 4 vCPUs (AMD EPYC).", "r²SCAN relaxations of one site, in our DFT code, 2 runs (95 to 96 atoms): 68 to 164 s each on 8 vCPUs (AMD EPYC, AMD EPYC 9755)."]}